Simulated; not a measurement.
{"formula": "Y12Ru6Sn", "space_group": "Im-3", "property": "magnetic ground state among collinear orders", "method": {"name": "r²SCAN", "program": "dft", "known_error": "On metals with no moment on V to Ni or in an f shell in our tests, it told rightly whether a magnet has a net moment or is an antiferromagnet in 4 of 7, gave moments to 7 of 18 that have no magnetic order, and made weak magnets' moments several times too large. Its competing phases and elements may have used any of our builds. Put on one zero, their energies agreed within 0.13 meV per atom in nine of ten, but about one magnetic run in fifty ended in another state."}, "notes": ["The moments are spins alone, and a site's is that within a sphere whose radius is about 0.4 of its atom's shortest bond.", "The values with spin–orbit coupling rest on a further run, with no atom moved and the spins started along c. All the others leave it out."], "caution": "Some of these results are doubtful; see the notes after them.", "values": {"magnetic_order": "ferromagnetic", "kind_of_order_is_decided_in_this_method": false, "net_moment_μB_per_formula_unit": 1.92, "magnetisation_T": 0.047, "site_moments_μB": {"Y": 0.03, "Ru": 0.05, "Sn": -0.03}, "spin_polarisation_at_fermi_level_percent": -9, "with_spin_orbit": {"net_spin_moment_μB_per_formula_unit": 2.1}, "without_it_on_the_same_k_points": {"net_spin_moment_μB_per_formula_unit": 2.14}, "list_of_orders": [{"order": "parallel spins", "energy_meV_per_magnetic_atom": 0}, {"order": "no moments", "energy_meV_per_magnetic_atom": 2.4}]}, "structure": {"cell": {"a": 9.867}, "sites": [["Y", "24g", 0, 0.1938, 0.2982], ["Ru", "12e", 0.1217, 0, 0.5], ["Sn", "2a", 0, 0, 0]], "relaxed_in": "r²SCAN", "starting_structure": "a calculated one from the Alexandria database"}, "ground_state": {"method": "r²SCAN", "program": "dft", "energy_above_hull_meV_per_atom": 69}, "notes_on_the_results": {"notes": ["By their coarse meshes of k-points, the list's energies can be several meV off.", "The polarisation is averaged over about 0.1 eV, and is negative since it favours the minority spin.", "The magnetic order is undecided, since the lowest states are too close to rank with confidence. One of them has no moments, and the values are for another. DFT often gives a metal weak moments that the real one lacks, so this one's may not be real.", "This is the lowest state found from seven collinear starts. The list's distances and energies, per Y or Ru atom, are from rougher runs with fewer k-points, on the structure relaxed from parallel spins. With the full k-points, and relaxed only where that promised a gain, the best other state lies 1.8 meV per Y or Ru atom higher."]}}